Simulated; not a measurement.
{"fragment": "H2O", "formula": "H2O", "covered_by": "(EtCp)*, 3 in the cell, or 1.7 a nm²", "abbreviations": {"EtCp": "ethylcyclopentadienyl, C7H9"}, "face": "Rh(211)", "about": "Part of a network of reactions for the thermal atomic layer deposition of Rh on itself. The slab was cut from the crystal at rev-vdW-DF2's lattice (a = 3.811 Å), and is 8.4 Å thick, with its lowest 50% of atoms held. It has (111) terraces three atoms wide, between (100) steps. In rev-vdW-DF2's tests of this slab with Cl, CO and an adatom, a finer k-mesh than the energies' moved an energy of adsorption by up to 0.02 eV (1.3%), a wider cell (where the site was the same) by 0.006 eV (0.4%), and more held layers by 0.03 eV (1.7%), where the percentages are of those energies' mean size. The clean slab has no moment in rev-vdW-DF2, but r²SCAN+rVV10 has a magnetic state that is 2 meV an atom lower, which isn't used.", "method": "Plane-wave PAW DFT in our DFT code. rev-vdW-DF2 made the structures and vibrations, from starts that learned potentials proposed, and r²SCAN+rVV10, optB88-vdW and RPBE are single points on those structures. optB88-vdW is close kin to rev-vdW-DF2, so their agreement shows little. RPBE has no dispersion, so it binds large fragments too weakly, to the slab and to each other. A star marks what is adsorbed. Energies are electronic, with no zero-point energy unless they say so. PET-MAD ran with D3 dispersion. The slab is Rh120, with its lowest 60 atoms held, in a cell of 1.78 nm² by 25 Å, with a dipole correction. Its k-mesh is 2×2 shifted for structures and 2×2 shifted for energies, which are extrapolated from a Gaussian smearing of 0.2 eV. Each energy had a search for lower electronic states. rev-vdW-DF2's also tested for a magnet, and the other methods have spin only where it found one. In a bond or a structure the slab's atoms are marked (s) and the layer's (l), and z is from the slab's highest atom under the layer alone. Atoms count as bonded within 1.22 times the sum of their covalent radii plus 0.1 Å, and hollows of different stacking aren't told apart. Wavenumbers are with the slab held still, so by the reduced mass the stretch of a bond to one of its atoms is too low, by up to about half where that atom is much the lighter. The layer is held still too, so the stretch of a heavy atom's bond to one of its light atoms can be several times too low. The layer's copies are spectators, and whatever the equation names is added to them. Every structure has that same count, which stay whole on the slab but are arranged anew, and its energy is taken against the layer alone, as its own search arranged it, which needn't be the lowest way. What is added can squeeze the spectators into the rest of a small cell, which can cost more than on a wide face at this coverage. Only a metal atom that is added, bare or in a complex, may bond to spectators, and not if one of its ligands is their like. Any other bond to one counts as another species, and so as another step. Whether such a layer would form, or last at a process's temperature, isn't tested here.", "the_layer_alone_in_rev-vdW-DF2": {"copies_by_their_bonds": {"C to 1 Rh (×5)": 3}}, "known_errors": ["Against 9 binding energies of H, O and small molecules on Ru, Rh and Ir, derived from measurements, the mean absolute error was 0.33 eV (29% of the mean size) in rev-vdW-DF2, 0.49 (43%) in r²SCAN+rVV10, 0.33 (29%) in optB88-vdW and 0.29 (25%) in RPBE. In rev-vdW-DF2, all of them were too strong. RPBE's error is mostly that of NH₃ and two alkanes, which it binds too weakly or not at all. In rev-vdW-DF2, 7 differences between them of over 0.2 eV (0.61 on average) were 25% off, and 100% had the right sign. So rev-vdW-DF2 missed our pass mark (0.2 eV and 25%, with differences under 50% off and 85% right in sign). Trends between faces are barely tested. No measured case had a halogen, a precursor or a large ligand, or was on Mo or a compound.", "That check is of clean faces. Among spectators only two values were checked, water's binding among O on Ru and CO's barrier to burning among O on Rh (with 0.44 of a layer, against the measured 0.5), and the mean absolute error was 0.18 eV (20% of the mean size) in rev-vdW-DF2, 0.33 (37%) in r²SCAN+rVV10, 0.18 (21%) in optB88-vdW and 0.27 (30%) in RPBE. These are too few for a pass.", "A lower arrangement may exist. A fragment that is no step's reactant has seldom had such a start.", "Of 161 random states and tops on covered faces, a search twice as long from another seed found one lower by over 0.1 eV for 29 (18%), by 1.12 eV at most, and only a higher one for 25. It found one for 1 of the 2 that had none.", "In 14 random cases with no spin in the narrower cells, VASP's r²SCAN+rVV10 gave the saddles' heights over their two ends within 0.008 eV of this program's on average (1.0% of their mean size), and 0.04 eV at worst."], "search": "The learned potential PET-MAD relaxed 66 starts, and then 32 changes to the lowest. Another learned potential relaxed the lowest again. DFT relaxed 4 of the proposed structures.", "reaction": "H2O(g) → H2O*", "its_energy_eV": {"covered": {"rev-vdW-DF2": -0.6, "r²SCAN+rVV10": -0.73, "optB88-vdW": -0.62, "RPBE": -0.14, "range": "0.59 eV, 113% of their mean size (0.13 eV without RPBE)", "signs": "agree"}, "clean": {"rev-vdW-DF2": -0.65, "r²SCAN+rVV10": -0.8, "optB88-vdW": -0.65, "RPBE": -0.23}}, "rise_from_the_clean_face_eV": {"rev-vdW-DF2": 0.05, "r²SCAN+rVV10": 0.06, "optB88-vdW": 0.03, "RPBE": 0.09, "range": "0.06 eV, of values near zero (0.03 eV without RPBE)", "signs": "too near zero to tell"}, "in_rev-vdW-DF2": {"bonded": "O to 1 Rh", "bonded_on_the_clean_face": "O to 1 Rh", "bonds_to_the_slab_Å": {"O1–Rh(s)": [2.34]}, "own_bonds_Å": {"O1–H2": 0.99, "O1–H3": 0.98}, "bader_charge_e": 0.0, "bader_charges_e": {"O1": -1.1, "H2": 0.55, "H3": 0.55}, "work_function_eV": {"the_layer_alone": 3.95, "with_it": 3.95}, "wavenumbers_cm-1": "66 94 184 214 502 614 1540 3271 3556", "to_the_nearest_spectators_Å": ["H2–H(l) 2.93", "O1–H(l) 3.01", "H3–H(l) 3.37"], "structure_Å": "O1 0.00 0.00 1.70; H2 0.67 0.40 1.08; H3 0.28 -0.94 1.74; Rh(s) -1.56 -0.25 -0.02; H(l) 0.99 3.26 1.62; H(l) -1.34 2.55 2.60; H(l) 2.64 -3.35 1.82"}, "notes": ["Some of the clean face's values are from a cell of another width."], "run_times": ["a search for a fragment's layers with the learned potential PET-MAD (280 atoms): 9,642 s on 16 vCPUs (AMD EPYC).", "anneals by molecular dynamics, and relaxations with a learned potential, and not DFT (168 atoms): 119 s on one shared H100.", "relaxations with a learned potential, and not DFT, 2 runs (168 to 171 atoms): 2 s each on one shared H100.", "rev-vdW-DF2 relaxation of a slab in our DFT code, 8 runs (168 to 171 atoms): 383 to 901 s each on 16 vCPUs (AMD EPYC, Intel Xeon).", "rev-vdW-DF2 single point on a slab in our DFT code, with a search for lower electronic states, 4 runs (168 to 171 atoms): 90 to 934 s each on 16 vCPUs (AMD EPYC, Intel Xeon).", "a search for a fragment's poses with the learned potential PET-MAD (123 atoms): 554 s on 16 vCPUs (Intel Xeon).", "a search for a fragment's poses among spectators with the learned potential PET-MAD (171 atoms): 872 s on 16 vCPUs (AMD EPYC).", "r²SCAN+rVV10 single point on a slab in our DFT code, with a search for lower electronic states, 2 runs (168 to 171 atoms): 321 to 410 s each on 16 vCPUs (AMD EPYC, Intel Xeon).", "optB88-vdW single point on a slab in our DFT code, with a search for lower electronic states, 2 runs (168 to 171 atoms): 117 to 128 s each on 16 vCPUs (Intel Xeon).", "RPBE single point on a slab in our DFT code, with a search for lower electronic states, 2 runs (168 to 171 atoms): 163 to 281 s each on 16 vCPUs (Intel Xeon).", "rev-vdW-DF2 force constants of an adsorbate by finite differences in our DFT code (171 atoms): 1,155 s on 16 vCPUs (AMD EPYC)."]}